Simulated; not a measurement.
{"material": "Ir₂P on Ge(111)", "family": "metallic compounds on silicon and germanium", "design": {"semiconductor": "Ge", "face": "(111)", "contact": "Ir2P"}, "name": "Ir₂P on Ge(111)", "semiconductor": "Ge", "semiconductor_face": "(111)", "contact": "Ir2P", "contact_structure": "relaxed from COD 1539075", "contact_space_group": "Fm-3m", "spin": "none, so any magnetic order is left out", "terminating_element": null, "segregated_element": null, "method": "Periodic cells of alternating semiconductor and contact, each with two interfaces and its own orientation of the contact, which takes the strain. The learned potential PET-MAD chose each cell's endings and arrangement. Our DFT code then relaxed all but the semiconductor's middle in r²SCAN (PAW, 480 eV). A barrier joins r²SCAN's Fermi level to the bulk's HSE06 band edges through the electrostatic potential in that middle, with spin–orbit coupling in the valence edge. It and the interface energy are means of the cell's two interfaces. The interface energy is against the bulk semiconductor and the strained contact, whose strain energy is the learned potential's, at the chemical potentials given, which are in the middle of any range that is left free, and against the pure element for any added atoms. That with no reservoir has each cell at the potentials that favour it least, of those that the two crystals allow. A relaxation has settled once its forces are under 0.12 eV/Å and the next step promises under 0.03 eV, or once they are under 0.35 eV/Å and two steps have gained under 0.03 eV.", "check_against_measurements": {"summary": "This method failed its comparison with measurements on such contacts. Against published barriers of 12 compound contacts on Si and Ge, half of them sputtered nitrides and most with one reading, it was 0.30 eV off (root mean square). The difference between two contacts was 0.36 eV off, which is worse than the 0.26 eV of predicting none, and had the right sign in only 7 of 18 pairs that differ by 0.2 eV or more. Three of the nitrides, including the worst miss, had an amorphous layer at the interface, which the calculation lacks, but it fails without them too. SiGe and interface energies are unchecked. So these values are this method's, and aren't known to be a real contact's.", "properties": {}}, "known_limit": "In the comparison with measurements, six of the seven contacts on Ge whose electron barriers were calculated under 0.35 eV measure 0.49 to 0.60 eV. So a low calculated electron barrier on Ge, or a high one for holes, is probably not a real contact's.", "notes": ["every interface is clean and at 0 K; the search lets the outer 3 to 4 Å of each crystal mix, which for a reactive metal can take up most or all of the contact, as that may be only 11 Å thick", "the search is short and can miss the lowest arrangement, and the barriers have no image lowering or band bending", "the k-mesh is shifted to leave out the zone's centre, so states at a band's very edge aren't sampled; a negative barrier means that the Fermi level lies in the band, and its size is rough", "VASP supplied the band edges' small steps from the k-mesh to the true extrema, and the spin–orbit shift"], "caution": "Some of these results are doubtful; see the notes after them.", "electron_barrier_eV": 0.54, "hole_barrier_eV": 0.11, "hse06_band_gap_eV": 0.65, "interface_energy_J_per_m2": 0.77, "interface_energy_with_no_reservoir_J_per_m2": 1.15, "values_are": "means over the cells", "cells_without_a_result": 0, "barrier_standard_error_eV": 0.1, "barrier_standard_error_is": "from these cells' scatter", "chemical_potentials_against_the_elements_eV": {"Ge": 0.0, "Ir": -0.36, "P": -0.71}, "cells": [{"contact_face": "(111)", "contact_strains_percent": [2.3, 2.3], "area_angstrom2": 41.8, "formula": "Ge48Ir24P15", "electron_barrier_eV": 0.51, "hole_barrier_eV": 0.15, "interface_energy_J_per_m2": 0.6, "k_mesh": [4, 4, 1], "largest_force_eV_per_angstrom": 0.067, "relaxation_settled": true, "thickest_mixed_layer_angstrom": 0.0, "contact_atoms": 39, "contact_atoms_over_3.6_angstrom_from_the_semiconductors": 27, "structure_from_the_learned_potential": {"lattice_angstrom": [[0.0, 6.951, 0.0], [-6.02, -3.476, 0.0], [-2.043, -3.491, 40.362]], "species": ["P", "P", "P", "Ir", "Ir", "Ir", "Ir", "Ir", "Ir", "P", "P", "P", "Ge", "Ge", "Ge", "Ge", "Ge", "Ge", "Ge", "Ge", "Ge", "Ge", "Ge", "Ge", "Ge", "Ge", "Ge", "Ge", "Ge", "Ge", "Ge", "Ge", "Ge", "Ge", "Ge", "Ge", "Ge", "Ge", "Ge", "Ge", "Ge", "Ge", "Ge", "Ge", "Ge", "Ge", "Ge", "Ge", "Ge", "Ge", "Ge", "Ge", "Ge", "Ge", "Ge", "Ge", "Ge", "Ge", "Ge", "Ge", "P", "P", "P", "Ir", "Ir", "Ir", "Ir", "Ir", "Ir", "P", "P", "P", "Ir", "Ir", "Ir", "Ir", "Ir", "Ir", "P", "P", "P", "Ir", "Ir", "Ir", "Ir", "Ir", "Ir"], "cartesian_positions_angstrom": [[-6.012, -1.148, -17.082], [-1.999, 5.804, -17.082], [-4.005, 2.328, -17.082], [-4.007, 4.643, -16.303], [-2.0, 1.168, -16.303], [-6.013, 1.168, -16.303], [-4.008, 2.325, -14.516], [-6.015, -1.151, -14.516], [-2.001, 5.801, -14.516], [-4.011, 4.643, -14.073], [-2.004, 1.168, -14.073], [-6.018, 1.168, -14.073], [-6.01, -1.158, -11.943], [-4.003, 2.317, -11.943], [-1.996, 5.793, -11.943], [-6.009, 3.476, -11.077], [-1.996, 3.476, -11.077], [-4.003, 0.001, -11.076], [-4.008, 0.001, -8.632], [-2.001, 3.476, -8.632], [-6.014, 3.476, -8.632], [-2.001, 1.158, -7.786], [-6.016, 1.159, -7.786], [-4.008, 4.635, -7.786], [-2.007, 1.158, -5.325], [-4.013, -2.317, -5.325], [0.0, 4.634, -5.325], [0.0, 2.317, -4.506], [-2.007, 5.793, -4.506], [-4.013, 2.317, -4.506], [0.0, 2.317, -2.048], [-2.007, -1.158, -2.048], [-4.013, 2.317, -2.048], [-4.013, 0.0, -1.229], [0.0, 6.951, -1.229], [-2.007, 3.476, -1.229], [-4.013, 0.0, 1.229], [0.0, 0.0, 1.229], [-2.007, 3.476, 1.229], [-2.007, 1.158, 2.048], [-4.013, 4.634, 2.048], [0.0, 4.634, 2.048], [-2.007, 1.158, 4.506], [-4.013, -2.317, 4.506], [0.0, 4.634, 4.506], [0.0, 2.317, 5.325], [-2.007, 5.793, 5.325], [-4.013, 2.317, 5.325], [-6.026, -1.158, 7.786], [-4.018, 2.317, 7.786], [-2.012, 5.794, 7.786], [-4.02, -0.0, 8.632], [-6.026, 3.476, 8.632], [-2.013, 3.476, 8.632], [-4.019, -0.002, 11.076], [-6.025, 3.474, 11.076], [-2.012, 3.474, 11.075], [-2.012, 1.156, 11.937], [-4.019, 4.632, 11.937], [-6.025, 1.156, 11.937], [-2.037, -1.161, 14.068], [-0.031, 2.314, 14.068], [-4.044, 2.314, 14.068], [-2.036, 1.157, 14.515], [-4.043, -2.318, 14.515], [-0.03, 4.633, 14.515], [-2.033, -1.167, 16.298], [-0.026, 2.309, 16.298], [-4.04, 2.309, 16.298], [-4.041, -2.324, 17.081], [-0.028, 4.628, 17.081], [-2.034, 1.152, 17.081], [-2.034, 3.468, 17.828], [-0.027, -0.008, 17.828], [-4.04, -0.008, 17.828], [-0.028, 4.627, 19.412], [-4.041, -2.325, 19.412], [-2.034, 1.151, 19.412], [-2.036, 3.47, 20.181], [-0.029, -0.005, 20.181], [-4.043, -0.005, 20.181], [-4.042, 2.311, 20.949], [-2.035, -1.165, 20.949], [-0.029, 2.311, 20.949], [-2.034, 3.469, 22.534], [-0.028, -0.006, 22.534], [-4.041, -0.006, 22.534]]}, "structure_relaxed_in_r2scan": {"lattice_angstrom": [[0.0, 6.951, 0.0], [-6.02, -3.476, 0.0], [-2.008, -3.505, 40.394]], "species": ["P", "P", "P", "Ir", "Ir", "Ir", "Ir", "Ir", "Ir", "P", "P", "P", "Ge", "Ge", "Ge", "Ge", "Ge", "Ge", "Ge", "Ge", "Ge", "Ge", "Ge", "Ge", "Ge", "Ge", "Ge", "Ge", "Ge", "Ge", "Ge", "Ge", "Ge", "Ge", "Ge", "Ge", "Ge", "Ge", "Ge", "Ge", "Ge", "Ge", "Ge", "Ge", "Ge", "Ge", "Ge", "Ge", "Ge", "Ge", "Ge", "Ge", "Ge", "Ge", "Ge", "Ge", "Ge", "Ge", "Ge", "Ge", "P", "P", "P", "Ir", "Ir", "Ir", "Ir", "Ir", "Ir", "P", "P", "P", "Ir", "Ir", "Ir", "Ir", "Ir", "Ir", "P", "P", "P", "Ir", "Ir", "Ir", "Ir", "Ir", "Ir"], "cartesian_positions_angstrom": [[-6.035, -1.139, -17.101], [-2.022, 5.812, -17.101], [-4.028, 2.336, -17.101], [-4.025, 4.651, -16.343], [-2.019, 1.175, -16.343], [-6.032, 1.175, -16.343], [-4.022, 2.333, -14.46], [-6.028, -1.143, -14.46], [-2.015, 5.808, -14.46], [-4.029, 4.653, -14.124], [-2.022, 1.178, -14.124], [-6.036, 1.178, -14.124], [-6.022, -1.151, -11.903], [-4.016, 2.324, -11.903], [-2.009, 5.8, -11.903], [-6.019, 3.48, -11.055], [-2.005, 3.48, -11.055], [-4.012, 0.004, -11.055], [-4.004, -0.002, -8.603], [-1.997, 3.474, -8.603], [-6.011, 3.474, -8.603], [-1.993, 1.154, -7.783], [-6.006, 1.154, -7.783], [-4.0, 4.63, -7.783], [-2.007, 1.158, -5.325], [-4.013, -2.317, -5.325], [0.0, 4.634, -5.325], [0.0, 2.317, -4.506], [-2.007, 5.793, -4.506], [-4.013, 2.317, -4.506], [0.0, 2.317, -2.048], [-2.007, -1.158, -2.048], [-4.013, 2.317, -2.048], [-4.013, 0.0, -1.229], [0.0, 6.951, -1.229], [-2.007, 3.476, -1.229], [-4.013, 0.0, 1.229], [0.0, 0.0, 1.229], [-2.007, 3.476, 1.229], [-2.007, 1.158, 2.048], [-4.013, 4.634, 2.048], [0.0, 4.634, 2.048], [-2.007, 1.158, 4.506], [-4.013, -2.317, 4.506], [0.0, 4.634, 4.506], [0.0, 2.317, 5.325], [-2.007, 5.793, 5.325], [-4.013, 2.317, 5.325], [-6.037, -1.153, 7.781], [-4.031, 2.323, 7.781], [-2.024, 5.798, 7.781], [-4.027, 0.003, 8.6], [-6.034, 3.479, 8.6], [-2.021, 3.479, 8.6], [-4.025, -0.003, 11.051], [-6.032, 3.473, 11.051], [-2.018, 3.473, 11.051], [-2.016, 1.153, 11.897], [-4.022, 4.629, 11.898], [-6.029, 1.153, 11.898], [-2.014, -1.172, 14.117], [-0.007, 2.304, 14.117], [-4.02, 2.304, 14.117], [-2.019, 1.148, 14.456], [-4.026, -2.327, 14.456], [-0.013, 4.624, 14.456], [-2.023, -1.167, 16.335], [-0.016, 2.308, 16.335], [-4.029, 2.308, 16.335], [-4.026, -2.328, 17.093], [-0.013, 4.623, 17.093], [-2.02, 1.148, 17.093], [-2.022, 3.466, 17.831], [-0.015, -0.01, 17.831], [-4.029, -0.01, 17.831], [-0.016, 4.624, 19.416], [-4.029, -2.327, 19.416], [-2.023, 1.148, 19.416], [-2.023, 3.466, 20.192], [-0.016, -0.01, 20.192], [-4.03, -0.01, 20.192], [-4.029, 2.307, 20.969], [-2.023, -1.169, 20.969], [-0.016, 2.307, 20.969], [-2.023, 3.465, 22.554], [-0.016, -0.011, 22.554], [-4.029, -0.011, 22.554]]}}, {"contact_face": "(111)", "contact_strains_percent": [2.3, 2.3], "area_angstrom2": 41.8, "formula": "Ge46Ir30P12", "electron_barrier_eV": 0.39, "hole_barrier_eV": 0.26, "interface_energy_J_per_m2": 0.75, "k_mesh": [4, 4, 1], "largest_force_eV_per_angstrom": 0.042, "relaxation_settled": true, "thickest_mixed_layer_angstrom": 0.0, "contact_atoms": 42, "contact_atoms_over_3.6_angstrom_from_the_semiconductors": 30, "structure_from_the_learned_potential": {"lattice_angstrom": [[0.0, 6.951, 0.0], [-6.02, -3.476, 0.0], [-2.022, 1.153, 38.89]], "species": ["Ir", "Ir", "Ir", "P", "P", "P", "Ir", "Ir", "Ir", "Ir", "Ir", "Ir", "Ge", "Ge", "Ge", "Ge", "Ge", "Ge", "Ge", "Ge", "Ge", "Ge", "Ge", "Ge", "Ge", "Ge", "Ge", "Ge", "Ge", "Ge", "Ge", "Ge", "Ge", "Ge", "Ge", "Ge", "Ge", "Ge", "Ge", "Ge", "Ge", "Ge", "Ge", "Ge", "Ge", "Ge", "Ge", "Ge", "Ge", "Ge", "Ge", "Ge", "Ge", "Ge", "Ge", "Ge", "Ge", "Ge", "Ir", "Ir", "Ir", "Ir", "Ir", "Ir", "P", "P", "P", "Ir", "Ir", "Ir", "Ir", "Ir", "Ir", "P", "P", "P", "Ir", "Ir", "Ir", "Ir", "Ir", "Ir", "P", "P", "P", "Ir", "Ir", "Ir"], "cartesian_positions_angstrom": [[-4.002, 0.004, -15.562], [-6.018, 3.48, -15.562], [-2.001, 3.488, -15.562], [-0.025, 4.661, -14.774], [-2.0, 1.131, -14.773], [-3.977, 4.66, -14.772], [-6.014, -1.151, -14.091], [-4.007, 2.324, -14.09], [-2.002, 5.801, -14.005], [-0.033, 4.668, -12.362], [-3.972, 4.656, -12.358], [-1.993, 1.127, -12.36], [-4.005, 2.313, -11.698], [-6.005, -1.143, -11.698], [-1.998, 3.966, -11.049], [-0.407, 6.72, -11.048], [-3.551, -0.257, -11.047], [-0.02, 6.94, -8.614], [-3.98, -0.014, -8.619], [-2.002, 3.506, -8.616], [-6.005, 1.154, -7.792], [-4.017, 4.631, -7.79], [-2.001, 1.171, -7.79], [-2.007, 1.158, -5.325], [-4.013, -2.317, -5.325], [0.0, 4.634, -5.325], [0.0, 2.317, -4.506], [-2.007, 5.793, -4.506], [-4.013, 2.317, -4.506], [0.0, 2.317, -2.048], [-2.007, -1.158, -2.048], [-4.013, 2.317, -2.048], [-4.013, 0.0, -1.229], [0.0, 6.951, -1.229], [-2.007, 3.476, -1.229], [-4.013, 0.0, 1.229], [0.0, 0.0, 1.229], [-2.007, 3.476, 1.229], [-2.007, 1.158, 2.048], [-4.013, 4.634, 2.048], [0.0, 4.634, 2.048], [-2.007, 1.158, 4.506], [-4.013, -2.317, 4.506], [0.0, 4.634, 4.506], [0.0, 2.317, 5.325], [-2.007, 5.793, 5.325], [-4.013, 2.317, 5.325], [-2.018, -1.155, 7.79], [-6.021, -1.168, 7.787], [-4.01, 2.324, 7.791], [-4.041, 0.014, 8.613], [-1.983, 3.488, 8.613], [-6.026, 3.45, 8.616], [-1.561, 3.73, 11.038], [-4.455, 0.248, 11.04], [-6.022, 3.005, 11.047], [-2.019, 1.161, 11.698], [-4.002, 4.632, 11.698], [-6.02, -1.127, 12.35], [-1.963, 5.77, 12.358], [-4.061, 2.291, 12.358], [-6.025, 1.152, 14.006], [-4.02, 4.63, 14.09], [-2.012, 1.155, 14.09], [-6.026, -1.125, 14.769], [-1.981, 5.771, 14.772], [-4.049, 2.297, 14.772], [-6.026, 3.466, 15.561], [-4.022, -0.001, 15.562], [-2.008, 3.475, 15.562], [-6.026, -1.161, 17.128], [-2.012, 5.79, 17.13], [-4.021, 2.315, 17.13], [-2.011, 3.477, 17.892], [-4.023, 0.001, 17.89], [-6.027, 3.472, 17.892], [-4.02, 4.634, 18.658], [-6.026, 1.156, 18.658], [-2.014, 1.157, 18.658], [-2.014, 3.476, 20.232], [-4.022, 0.0, 20.231], [-6.028, 3.474, 20.231], [-4.022, 4.639, 20.997], [-6.025, 1.158, 20.999], [-2.018, 1.158, 20.997], [-6.028, -1.159, 21.76], [-2.015, 5.794, 21.759], [-4.021, 2.317, 21.76]]}, "structure_relaxed_in_r2scan": {"lattice_angstrom": [[0.0, 6.951, 0.0], [-6.02, -3.476, 0.0], [-1.999, 1.141, 38.898]], "species": ["Ir", "Ir", "Ir", "P", "P", "P", "Ir", "Ir", "Ir", "Ir", "Ir", "Ir", "Ge", "Ge", "Ge", "Ge", "Ge", "Ge", "Ge", "Ge", "Ge", "Ge", "Ge", "Ge", "Ge", "Ge", "Ge", "Ge", "Ge", "Ge", "Ge", "Ge", "Ge", "Ge", "Ge", "Ge", "Ge", "Ge", "Ge", "Ge", "Ge", "Ge", "Ge", "Ge", "Ge", "Ge", "Ge", "Ge", "Ge", "Ge", "Ge", "Ge", "Ge", "Ge", "Ge", "Ge", "Ge", "Ge", "Ir", "Ir", "Ir", "Ir", "Ir", "Ir", "P", "P", "P", "Ir", "Ir", "Ir", "Ir", "Ir", "Ir", "P", "P", "P", "Ir", "Ir", "Ir", "Ir", "Ir", "Ir", "P", "P", "P", "Ir", "Ir", "Ir"], "cartesian_positions_angstrom": [[-4.016, 0.011, -15.572], [-6.027, 3.484, -15.571], [-2.009, 3.494, -15.571], [-0.033, 4.663, -14.796], [-2.004, 1.123, -14.788], [-3.973, 4.665, -14.789], [-6.025, -1.144, -14.093], [-4.019, 2.329, -14.092], [-2.013, 5.807, -13.991], [-0.068, 4.682, -12.37], [-3.978, 4.662, -12.354], [-2.006, 1.13, -12.352], [-4.021, 2.304, -11.716], [-6.002, -1.132, -11.716], [-2.007, 3.935, -11.048], [-0.395, 6.733, -11.047], [-3.528, -0.271, -11.02], [-0.013, 6.938, -8.605], [-3.98, -0.015, -8.602], [-1.997, 3.5, -8.605], [-5.994, 1.148, -7.782], [-4.004, 4.621, -7.779], [-1.988, 1.164, -7.779], [-2.007, 1.158, -5.325], [-4.013, -2.317, -5.325], [0.0, 4.634, -5.325], [0.0, 2.317, -4.506], [-2.007, 5.793, -4.506], [-4.013, 2.317, -4.506], [0.0, 2.317, -2.048], [-2.007, -1.158, -2.048], [-4.013, 2.317, -2.048], [-4.013, 0.0, -1.229], [0.0, 6.951, -1.229], [-2.007, 3.476, -1.229], [-4.013, 0.0, 1.229], [0.0, 0.0, 1.229], [-2.007, 3.476, 1.229], [-2.007, 1.158, 2.048], [-4.013, 4.634, 2.048], [0.0, 4.634, 2.048], [-2.007, 1.158, 4.506], [-4.013, -2.317, 4.506], [0.0, 4.634, 4.506], [0.0, 2.317, 5.325], [-2.007, 5.793, 5.325], [-4.013, 2.317, 5.325], [-2.031, -1.143, 7.781], [-6.04, -1.16, 7.779], [-4.021, 2.332, 7.779], [-4.046, 0.017, 8.602], [-1.994, 3.494, 8.603], [-6.028, 3.454, 8.605], [-1.619, 3.698, 11.047], [-4.497, 0.276, 11.019], [-6.021, 3.02, 11.047], [-2.024, 1.138, 11.715], [-4.008, 4.654, 11.715], [-6.023, -1.122, 12.35], [-1.941, 5.751, 12.369], [-4.049, 2.296, 12.35], [-6.016, 1.152, 13.989], [-4.011, 4.631, 14.091], [-2.004, 1.153, 14.091], [-6.025, -1.116, 14.786], [-1.977, 5.772, 14.793], [-4.057, 2.294, 14.786], [-6.022, 3.465, 15.568], [-4.014, -0.003, 15.57], [-2.003, 3.477, 15.569], [-6.021, -1.167, 17.133], [-2.006, 5.788, 17.137], [-4.01, 2.316, 17.134], [-2.0, 3.47, 17.9], [-4.01, -0.006, 17.901], [-6.015, 3.467, 17.9], [-4.013, 4.63, 18.663], [-6.018, 1.153, 18.66], [-2.007, 1.155, 18.663], [-2.005, 3.471, 20.233], [-4.014, -0.004, 20.236], [-6.019, 3.471, 20.232], [-4.017, 4.634, 20.995], [-6.022, 1.156, 20.994], [-2.012, 1.156, 20.995], [-6.021, -1.166, 21.762], [-2.006, 5.788, 21.759], [-4.011, 2.317, 21.762]]}}, {"contact_face": "(111)", "contact_strains_percent": [2.3, 2.3], "area_angstrom2": 97.6, "formula": "Ge112Ir59P35", "electron_barrier_eV": 0.73, "hole_barrier_eV": -0.08, "interface_energy_J_per_m2": 0.95, "k_mesh": [4, 4, 1], "largest_force_eV_per_angstrom": 0.067, "relaxation_settled": true, "thickest_mixed_layer_angstrom": 0.4, "contact_atoms": 94, "contact_atoms_over_3.6_angstrom_from_the_semiconductors": 67, "structure_from_the_learned_potential": {"lattice_angstrom": [[-2.007, 10.427, 0.0], [-8.027, -6.951, 0.0], [2.254, -1.959, 40.956]], "species": ["Ir", "Ir", "Ir", "Ir", "Ir", "Ir", "Ir", "Ir", "Ir", "Ir", "Ir", "P", "Ir", "P", "Ir", "Ir", "P", "P", "P", "P", "P", "Ir", "Ir", "Ir", "Ge", "Ge", "Ge", "Ge", "Ge", "Ge", "Ge", "Ge", "Ge", "Ge", "Ge", "Ge", "Ge", "Ge", "Ge", "Ge", "Ge", "Ge", "Ge", "Ge", "Ge", "Ge", "Ge", "Ge", "Ge", "Ge", "Ge", "Ge", "Ge", "Ge", "Ge", "Ge", "Ge", "Ge", "Ge", "Ge", "Ge", "Ge", "Ge", "Ge", "Ge", "Ge", "Ge", "Ge", "Ge", "Ge", "Ge", "Ge", "Ge", "Ge", "Ge", "Ge", "Ge", "Ge", "Ge", "Ge", "Ge", "Ge", "Ge", "Ge", "Ge", "Ge", "Ge", "Ge", "Ge", "Ge", "Ge", "Ge", "Ge", "Ge", "Ge", "Ge", "Ge", "Ge", "Ge", "Ge", "Ge", "Ge", "Ge", "Ge", "Ge", "Ge", "Ge", "Ge", "Ge", "Ge", "Ge", "Ge", "Ge", "Ge", "Ge", "Ge", "Ge", "Ge", "Ge", "Ge", "Ge", "Ge", "Ge", "Ge", "Ge", "Ge", "Ge", "Ge", "Ge", "Ge", "Ge", "Ge", "Ge", "Ge", "Ge", "Ir", "P", "Ge", "Ir", "Ir", "Ir", "P", "P", "Ir", "P", "P", "P", "Ir", "Ir", "P", "Ir", "Ir", "Ir", "Ir", "Ir", "Ir", "Ir", "P", "P", "P", "P", "P", "P", "P", "Ir", "Ir", "Ir", "Ir", "Ir", "Ir", "Ir", "Ir", "Ir", "Ir", "Ir", "Ir", "Ir", "Ir", "P", "P", "P", "P", "P", "P", "P", "Ir", "Ir", "Ir", "Ir", "Ir", "Ir", "Ir", "Ir", "Ir", "Ir", "Ir", "Ir", "Ir", "Ir", "P", "P", "P", "P", "P", "P", "P"], "cartesian_positions_angstrom": [[-2.923, 6.523, -16.661], [-3.461, 2.576, -16.599], [-3.965, -1.468, -16.574], [-6.68, 4.894, -16.525], [-7.171, 1.043, -16.48], [-7.876, -2.83, -16.46], [-0.308, 0.038, -16.422], [-5.581, -3.385, -15.022], [-4.686, 0.701, -14.997], [-4.257, 4.739, -14.976], [-1.366, 2.284, -14.885], [-3.306, 7.098, -14.532], [-8.118, 3.048, -14.486], [-8.062, 0.759, -14.423], [-1.99, -1.132, -14.394], [-1.404, 5.865, -14.363], [-4.37, -1.502, -14.301], [-6.505, 4.991, -14.261], [-3.626, 2.618, -14.243], [-0.231, 0.391, -14.11], [-7.783, -3.06, -14.104], [-6.66, -0.982, -14.084], [-5.325, 6.937, -13.524], [-7.96, -4.731, -12.489], [-8.028, 2.468, -11.972], [-1.825, 5.754, -11.948], [-1.9, -1.108, -11.91], [-3.898, 2.319, -11.872], [-6.103, -1.136, -11.732], [-6.134, 5.798, -11.533], [-1.71, 3.352, -11.244], [-3.885, 6.937, -11.214], [-3.98, -0.034, -11.087], [-6.317, -3.555, -11.067], [-7.979, -6.748, -11.042], [-5.953, 3.42, -11.047], [-8.031, 0.14, -10.991], [-1.948, 3.45, -8.719], [-4.024, 6.938, -8.692], [-3.989, 0.0, -8.625], [-10.024, 3.493, -8.603], [-6.083, -3.483, -8.608], [-5.999, 3.454, -8.592], [-8.039, 0.044, -8.56], [-3.963, 4.613, -7.825], [-4.033, -2.337, -7.818], [-2.037, 8.126, -7.785], [-1.99, 1.173, -7.78], [-8.051, -2.296, -7.772], [-8.018, 4.633, -7.772], [-6.0, 1.147, -7.764], [-8.027, -2.317, -5.325], [-2.007, 8.11, -5.325], [-6.02, 1.158, -5.325], [-8.027, 4.634, -5.325], [-2.007, 1.158, -5.325], [-4.013, 4.634, -5.325], [-4.013, -2.317, -5.325], [-6.02, -1.158, -4.506], [-8.027, 2.317, -4.506], [-4.013, 2.317, -4.506], [-6.02, 5.793, -4.506], [-8.027, -4.634, -4.506], [-2.007, 5.793, -4.506], [-2.007, -1.158, -4.506], [-6.02, -1.158, -2.048], [-8.027, 2.317, -2.048], [-4.013, 2.317, -2.048], [-6.02, 5.793, -2.048], [-8.027, -4.634, -2.048], [-2.007, 5.793, -2.048], [-2.007, -1.158, -2.048], [-4.013, 0.0, -1.229], [-6.02, 3.476, -1.229], [-2.007, 3.476, -1.229], [-4.013, 6.951, -1.229], [-6.02, -3.476, -1.229], [-8.027, 0.0, -1.229], [-2.007, 10.427, -1.229], [-4.013, 0.0, 1.229], [-6.02, 3.476, 1.229], [-2.007, 3.476, 1.229], [-4.013, 6.951, 1.229], [-6.02, -3.476, 1.229], [-8.027, 0.0, 1.229], [0.0, 0.0, 1.229], [-2.007, 1.158, 2.048], [-4.013, 4.634, 2.048], [-8.027, -2.317, 2.048], [-2.007, 8.11, 2.048], [-4.013, -2.317, 2.048], [-6.02, 1.158, 2.048], [-8.027, 4.634, 2.048], [-2.007, 1.158, 4.506], [-4.013, 4.634, 4.506], [-8.027, -2.317, 4.506], [-2.007, 8.11, 4.506], [-4.013, -2.317, 4.506], [-6.02, 1.158, 4.506], [-8.027, 4.634, 4.506], [-8.027, -4.634, 5.325], [-2.007, 5.793, 5.325], [-6.02, -1.158, 5.325], [-8.027, 2.317, 5.325], [-2.007, -1.158, 5.325], [-4.013, 2.317, 5.325], [-6.02, 5.793, 5.325], [-4.02, 2.333, 7.756], [-6.042, -1.174, 7.775], [-8.062, -4.651, 7.786], [-1.964, -1.151, 7.79], [-5.998, 5.804, 7.796], [-8.046, 2.313, 7.801], [-2.023, 5.796, 7.814], [-4.008, 0.002, 8.487], [-6.044, -3.512, 8.573], [-6.026, 3.469, 8.591], [-8.034, -0.007, 8.666], [-2.037, 3.469, 8.661], [-4.004, 6.987, 8.711], [-10.018, 3.493, 8.726], [-4.037, 0.007, 10.883], [-6.077, -3.61, 11.012], [-6.012, 3.432, 11.038], [-8.011, -0.038, 11.141], [-2.051, 3.424, 11.142], [-4.0, 7.085, 11.218], [-7.974, -6.887, 11.237], [-4.203, -2.259, 11.762], [-4.075, 4.705, 11.863], [-5.964, 1.109, 11.904], [-8.023, -2.399, 11.946], [-2.115, 1.044, 12.005], [-1.88, 8.196, 12.112], [-7.876, 4.588, 12.107], [-5.361, -1.964, 13.923], [-4.744, 5.14, 14.162], [-5.167, 0.556, 14.25], [-8.289, -2.741, 14.33], [-2.565, 0.72, 14.416], [-6.973, 4.625, 14.45], [-2.097, 2.951, 14.447], [-3.25, -1.746, 14.484], [-9.387, 1.423, 14.523], [-1.518, 6.11, 14.625], [-6.231, -3.915, 14.64], [-7.372, 2.412, 14.972], [-4.314, 3.048, 15.04], [-3.697, 6.99, 15.082], [-0.724, -0.353, 15.105], [-8.88, 3.55, 16.442], [-5.926, 1.304, 16.504], [-2.543, -1.177, 16.587], [-6.41, -2.749, 16.598], [-5.283, 5.174, 16.631], [-2.066, 2.692, 16.682], [-1.511, 6.691, 16.796], [-4.983, -0.914, 17.414], [-4.454, 3.05, 17.421], [-8.643, -2.409, 17.425], [-3.835, 6.986, 17.453], [-7.507, 5.54, 17.436], [-8.099, 1.539, 17.546], [-1.238, 0.587, 17.563], [-6.697, 3.389, 18.221], [-2.958, 4.834, 18.204], [-4.07, -3.036, 18.149], [-7.206, -0.574, 18.206], [-2.366, 8.878, 18.265], [-3.568, 0.906, 18.158], [-7.784, -4.631, 18.128], [-3.799, 7.004, 19.776], [-8.106, 1.552, 19.833], [-1.235, 0.587, 19.827], [-4.403, 3.04, 19.764], [-7.534, 5.565, 19.761], [-8.648, -2.435, 19.75], [-4.918, -0.899, 19.773], [-2.367, 8.823, 20.58], [-6.679, 3.398, 20.574], [-7.796, -4.551, 20.508], [-2.963, 4.848, 20.545], [-4.078, -3.05, 20.54], [-7.215, -0.584, 20.556], [-3.545, 0.915, 20.533], [-5.268, 5.204, 21.304], [-1.506, 6.651, 21.335], [-2.624, -1.273, 21.32], [-5.822, 1.258, 21.342], [-8.948, 3.712, 21.308], [-2.095, 2.734, 21.275], [-6.354, -2.706, 21.304], [-2.319, 8.852, 22.907], [-6.705, 3.412, 22.95], [-7.809, -4.55, 22.822], [-3.002, 4.818, 22.885], [-4.069, -3.065, 22.914], [-7.21, -0.564, 22.909], [-3.508, 0.884, 22.86], [-8.97, 3.771, 23.667], [-5.272, 5.208, 23.632], [-6.384, -2.705, 23.636], [-1.467, 6.699, 23.675], [-2.598, -1.228, 23.656], [-5.82, 1.198, 23.693], [-2.096, 2.699, 23.603]]}, "structure_relaxed_in_r2scan": {"lattice_angstrom": [[-2.007, 10.427, 0.0], [-8.027, -6.951, 0.0], [2.262, -1.965, 40.933]], "species": ["Ir", "Ir", "Ir", "Ir", "Ir", "Ir", "Ir", "Ir", "Ir", "Ir", "Ir", "P", "Ir", "P", "Ir", "Ir", "P", "P", "P", "P", "P", "Ir", "Ir", "Ir", "Ge", "Ge", "Ge", "Ge", "Ge", "Ge", "Ge", "Ge", "Ge", "Ge", "Ge", "Ge", "Ge", "Ge", "Ge", "Ge", "Ge", "Ge", "Ge", "Ge", "Ge", "Ge", "Ge", "Ge", "Ge", "Ge", "Ge", "Ge", "Ge", "Ge", "Ge", "Ge", "Ge", "Ge", "Ge", "Ge", "Ge", "Ge", "Ge", "Ge", "Ge", "Ge", "Ge", "Ge", "Ge", "Ge", "Ge", "Ge", "Ge", "Ge", "Ge", "Ge", "Ge", "Ge", "Ge", "Ge", "Ge", "Ge", "Ge", "Ge", "Ge", "Ge", "Ge", "Ge", "Ge", "Ge", "Ge", "Ge", "Ge", "Ge", "Ge", "Ge", "Ge", "Ge", "Ge", "Ge", "Ge", "Ge", "Ge", "Ge", "Ge", "Ge", "Ge", "Ge", "Ge", "Ge", "Ge", "Ge", "Ge", "Ge", "Ge", "Ge", "Ge", "Ge", "Ge", "Ge", "Ge", "Ge", "Ge", "Ge", "Ge", "Ge", "Ge", "Ge", "Ge", "Ge", "Ge", "Ge", "Ge", "Ge", "Ge", "Ir", "P", "Ge", "Ir", "Ir", "Ir", "P", "P", "Ir", "P", "P", "P", "Ir", "Ir", "P", "Ir", "Ir", "Ir", "Ir", "Ir", "Ir", "Ir", "P", "P", "P", "P", "P", "P", "P", "Ir", "Ir", "Ir", "Ir", "Ir", "Ir", "Ir", "Ir", "Ir", "Ir", "Ir", "Ir", "Ir", "Ir", "P", "P", "P", "P", "P", "P", "P", "Ir", "Ir", "Ir", "Ir", "Ir", "Ir", "Ir", "Ir", "Ir", "Ir", "Ir", "Ir", "Ir", "Ir", "P", "P", "P", "P", "P", "P", "P"], "cartesian_positions_angstrom": [[-2.912, 6.546, -16.647], [-3.471, 2.582, -16.598], [-3.9, -1.472, -16.54], [-6.691, 4.849, -16.495], [-7.197, 1.034, -16.47], [-7.892, -2.776, -16.421], [-0.296, 0.037, -16.418], [-5.582, -3.384, -15.043], [-4.702, 0.697, -15.002], [-4.226, 4.723, -14.954], [-1.368, 2.273, -14.894], [-3.306, 7.012, -14.487], [-8.054, 3.109, -14.477], [-7.994, 0.804, -14.358], [-1.96, -1.19, -14.404], [-1.333, 5.872, -14.352], [-4.357, -1.533, -14.275], [-6.456, 4.989, -14.253], [-3.604, 2.601, -14.243], [-0.229, 0.371, -14.124], [-7.799, -3.06, -14.097], [-6.627, -0.984, -14.076], [-5.354, 6.936, -13.482], [-7.97, -4.766, -12.484], [-8.025, 2.454, -11.964], [-1.836, 5.721, -11.944], [-1.898, -1.139, -11.9], [-3.916, 2.302, -11.862], [-6.099, -1.158, -11.717], [-6.171, 5.813, -11.476], [-1.704, 3.322, -11.244], [-3.903, 6.904, -11.157], [-3.98, -0.051, -11.072], [-6.356, -3.567, -11.047], [-7.975, -6.773, -11.046], [-5.968, 3.423, -11.03], [-8.037, 0.124, -10.985], [-1.961, 3.451, -8.716], [-4.028, 6.941, -8.636], [-3.992, 0.003, -8.61], [-10.029, 3.491, -8.6], [-6.09, -3.479, -8.597], [-6.012, 3.46, -8.573], [-8.046, 0.048, -8.551], [-3.973, 4.612, -7.826], [-4.041, -2.33, -7.815], [-2.033, 8.131, -7.78], [-1.991, 1.171, -7.78], [-8.056, -2.296, -7.773], [-8.025, 4.636, -7.767], [-6.003, 1.148, -7.766], [-8.027, -2.317, -5.325], [-2.007, 8.11, -5.325], [-6.02, 1.158, -5.325], [-8.027, 4.634, -5.325], [-2.007, 1.158, -5.325], [-4.013, 4.634, -5.325], [-4.013, -2.317, -5.325], [-6.02, -1.158, -4.506], [-8.027, 2.317, -4.506], [-4.013, 2.317, -4.506], [-6.02, 5.793, -4.506], [-8.027, -4.634, -4.506], [-2.007, 5.793, -4.506], [-2.007, -1.158, -4.506], [-6.02, -1.158, -2.048], [-8.027, 2.317, -2.048], [-4.013, 2.317, -2.048], [-6.02, 5.793, -2.048], [-8.027, -4.634, -2.048], [-2.007, 5.793, -2.048], [-2.007, -1.158, -2.048], [-4.013, 0.0, -1.229], [-6.02, 3.476, -1.229], [-2.007, 3.476, -1.229], [-4.013, 6.951, -1.229], [-6.02, -3.476, -1.229], [-8.027, 0.0, -1.229], [-2.007, 10.427, -1.229], [-4.013, 0.0, 1.229], [-6.02, 3.476, 1.229], [-2.007, 3.476, 1.229], [-4.013, 6.951, 1.229], [-6.02, -3.476, 1.229], [-8.027, 0.0, 1.229], [0.0, 0.0, 1.229], [-2.007, 1.158, 2.048], [-4.013, 4.634, 2.048], [-8.027, -2.317, 2.048], [-2.007, 8.11, 2.048], [-4.013, -2.317, 2.048], [-6.02, 1.158, 2.048], [-8.027, 4.634, 2.048], [-2.007, 1.158, 4.506], [-4.013, 4.634, 4.506], [-8.027, -2.317, 4.506], [-2.007, 8.11, 4.506], [-4.013, -2.317, 4.506], [-6.02, 1.158, 4.506], [-8.027, 4.634, 4.506], [-8.027, -4.634, 5.325], [-2.007, 5.793, 5.325], [-6.02, -1.158, 5.325], [-8.027, 2.317, 5.325], [-2.007, -1.158, 5.325], [-4.013, 2.317, 5.325], [-6.02, 5.793, 5.325], [-4.016, 2.329, 7.755], [-6.041, -1.175, 7.775], [-8.064, -4.648, 7.784], [-1.971, -1.154, 7.791], [-5.999, 5.801, 7.798], [-8.042, 2.312, 7.8], [-2.018, 5.802, 7.814], [-4.011, 0.001, 8.486], [-6.044, -3.51, 8.556], [-6.018, 3.465, 8.577], [-8.024, -0.008, 8.649], [-2.035, 3.475, 8.64], [-4.005, 6.984, 8.695], [-10.016, 3.492, 8.701], [-4.022, 0.016, 10.895], [-6.058, -3.604, 11.004], [-5.999, 3.445, 11.019], [-8.003, -0.036, 11.126], [-2.029, 3.432, 11.127], [-3.973, 7.095, 11.205], [-7.952, -6.885, 11.208], [-4.166, -2.269, 11.74], [-4.062, 4.708, 11.859], [-5.963, 1.133, 11.889], [-8.0, -2.385, 11.939], [-2.076, 1.053, 11.965], [-1.86, 8.199, 12.092], [-7.863, 4.598, 12.085], [-5.377, -1.911, 13.872], [-4.777, 5.148, 14.175], [-5.142, 0.66, 14.232], [-8.305, -2.708, 14.347], [-2.554, 0.705, 14.385], [-7.017, 4.636, 14.419], [-2.082, 2.922, 14.397], [-3.256, -1.723, 14.425], [-9.381, 1.436, 14.509], [-1.555, 6.136, 14.625], [-6.23, -3.861, 14.586], [-7.352, 2.419, 14.952], [-4.31, 3.049, 15.017], [-3.727, 6.998, 15.064], [-0.745, -0.396, 15.096], [-8.898, 3.527, 16.438], [-5.944, 1.301, 16.508], [-2.526, -1.154, 16.544], [-6.436, -2.785, 16.582], [-5.281, 5.181, 16.613], [-2.041, 2.725, 16.635], [-1.51, 6.669, 16.809], [-4.986, -0.911, 17.421], [-4.457, 3.052, 17.407], [-8.648, -2.449, 17.425], [-3.84, 6.986, 17.426], [-7.492, 5.522, 17.381], [-8.115, 1.534, 17.52], [-1.274, 0.602, 17.566], [-6.706, 3.384, 18.209], [-2.943, 4.818, 18.214], [-4.08, -3.01, 18.12], [-7.205, -0.591, 18.183], [-2.386, 8.883, 18.247], [-3.577, 0.923, 18.129], [-7.778, -4.666, 18.104], [-3.803, 6.998, 19.738], [-8.12, 1.535, 19.805], [-1.236, 0.603, 19.827], [-4.399, 3.029, 19.755], [-7.542, 5.576, 19.729], [-8.622, -2.461, 19.738], [-4.91, -0.88, 19.772], [-2.362, 8.8, 20.562], [-6.676, 3.389, 20.565], [-7.779, -4.553, 20.496], [-2.961, 4.849, 20.545], [-4.067, -3.06, 20.516], [-7.225, -0.588, 20.532], [-3.539, 0.922, 20.517], [-5.269, 5.194, 21.275], [-1.516, 6.63, 21.342], [-2.615, -1.284, 21.3], [-5.832, 1.27, 21.341], [-8.927, 3.71, 21.296], [-2.094, 2.746, 21.288], [-6.327, -2.697, 21.305], [-2.31, 8.858, 22.886], [-6.696, 3.45, 22.971], [-7.799, -4.546, 22.809], [-3.024, 4.796, 22.898], [-4.028, -3.081, 22.916], [-7.211, -0.559, 22.886], [-3.506, 0.869, 22.836], [-8.97, 3.773, 23.65], [-5.242, 5.216, 23.605], [-6.37, -2.698, 23.618], [-1.438, 6.725, 23.676], [-2.6, -1.227, 23.626], [-5.825, 1.195, 23.675], [-2.092, 2.699, 23.61]]}}], "notes_on_the_results": {"notes": ["at hole barriers under 0.02 eV the Fermi level is inside r²SCAN's own valence band, whose holes may hold the barrier up", "the search could add or remove atoms at the chemical potentials given, as if from a reservoir, and the interface energy includes what that gained; had the two crystals been their only source, with pure elements left over, the same cells would give 1.15 J/m², or less if those elements reacted in turn"]}, "run_times": ["structure search with the learned potential PET-MAD, 3 runs (87 to 206 atoms): 461 to 1,615 s each on 16 vCPUs (AMD EPYC).", "r²SCAN relaxation in our DFT code, 2 runs (87 to 88 atoms): 51 to 89 s each on 16 vCPUs (AMD EPYC, Intel Xeon).", "r²SCAN single point in our DFT code (87 atoms): 320 s on 16 vCPUs (AMD EPYC).", "r²SCAN single point in our DFT code (88 atoms): 74 s on 16 vCPUs (AMD EPYC).", "r²SCAN relaxation in our DFT code (206 atoms): 663 s on 60 vCPUs (AMD EPYC).", "r²SCAN single point in our DFT code (206 atoms): 264 s on 60 vCPUs (AMD EPYC)."]}